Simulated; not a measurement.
{"formula": "YbRh2Ge2", "space_group": "I4/mmm", "property": "Bader charges", "method": {"name": "r²SCAN, with Bader's analysis of the density", "program": "our DFT code", "known_error": "In our tests on over 100 crystals, our DFT code's and VASP's mean charges of an element differed by 0.01 e in the median, and by about 0.3 e at most, in perchlorates, where our DFT code's match a calculation with all the electrons."}, "notes": ["A Bader charge is not an oxidation state: in a salt it's usually smaller, and in an alloy it also counts how the atoms share the space.", "Our own script averages the atoms' charges, and gives any maximum of the density on a bond between two like atoms of a non-metal or metalloid to those atoms.", "Electrons between the atoms, as in an electride, count as an atom's unless the density has a maximum there.", "The values leave out spin–orbit coupling.", "The remaining notes are on the crystal's structure and ground state.", "r²SCAN binds trivalent Yb too weakly, by about 0.6 eV for each Yb atom beyond its usual error, and divalent YbCl₂ by 0.4, in our tests against measurement. It also puts Yb's filled 4f levels too high, which narrows the gap of a compound of divalent Yb or closes it."], "caution": "The crystal's structure or ground state is in some doubt; see the notes after the results.", "structure": {"cell": {"a": 4.118, "c": 10.319}, "sites": [["Yb", "2a", 0, 0, 0], ["Rh", "4d", 0, 0.5, 0.25], ["Ge", "4e", 0, 0, 0.3761]], "relaxed_in": "r²SCAN", "starting_structure": "a calculated one from the Materials Project"}, "values": {"mean_charges_e": {"Yb": 1.49, "Rh": -0.65, "Ge": -0.1}, "mean_basin_volumes_Å3": {"Yb": 16.0, "Rh": 18.7, "Ge": 17.0}}, "ground_state": {"method": "r²SCAN", "program": "our DFT code", "energy_above_hull_meV_per_atom": 0, "magnetic_order": "none"}, "notes_on_the_results": {"notes": ["The remaining notes are on the crystal's structure and ground state.", "Spin–orbit coupling takes the ground state's density of states at the Fermi level from 0.49 to 1.03 per eV per atom. So large a change may come from a sharp peak, and is then unreliable."]}, "run_times": {"this_property": ["Our DFT code, r²SCAN single point with Bader charges (5 atoms, 972 k-points): 15 s on 4 vCPUs (AMD EPYC)."]}}